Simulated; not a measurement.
{"material": "amorphous La₄₉Si₂₃Zr₁₆Sc₁₂ oxide", "nominal_atomic_percent": {"La": 18.18, "O": 62.89, "Sc": 4.45, "Si": 8.53, "Zr": 5.94}, "how_its_cells_were_made": "The learned potential PET-MAD-S 1.6 cooled 6 melts of about 100 atoms (starting temperature 3500 to 4400 K) at 77 to 98 K/ps, with its pressure corrected to DFT's, to 45% of their starting temperature, and then to 300 K in a few ps. VASP, in r²SCAN+rVV10 without spin, then relaxed each glass's atoms and volume at 0 K. Springs kept the hot anions from pairing. So fast a quench leaves more disorder than a real glass has, and the composition may really crystallise or unmix.", "cell": "Number 5 of 6. One cell's values scatter about the glass's.", "atoms_in_the_cell": {"La": 18, "O": 63, "Sc": 4, "Si": 9, "Zr": 6}, "structure": {"method": "A learned potential's quench, last relaxed in r²SCAN+rVV10 by our DFT code.", "cubic_cell_side_angstrom": 11.245, "positions_angstrom": {"La": [[2.37, 4.13, 4.53], [0.5, 7.42, 3.22], [5.65, 1.04, 5.32], [6.27, 10.73, 1.69], [8.39, 8.01, 10.95], [4.88, 6.85, 1.71], [1.42, 1.21, 10.05], [1.02, 0.29, 3.61], [8.02, 3.3, 7.6], [7.06, 11.14, 8.82], [6.62, 3.29, 1.95], [8.25, 9.2, 5.66], [6.52, 5.73, 5.06], [2.38, 9.42, 0.61], [9.02, 1.07, 3.93], [2.71, 0.48, 7.02], [9.74, 3.26, 11.12], [0.13, 8.73, 7.73]], "O": [[1.12, 7.36, 1.02], [9.22, 9.91, 7.8], [6.44, 8.56, 9.21], [6.95, 5.81, 8.74], [10.51, 1.03, 11.04], [3.76, 7.93, 10.51], [0.01, 4.41, 1.48], [8.39, 1.28, 1.39], [0.57, 4.25, 6.31], [2.63, 8.63, 7.46], [10.77, 2.64, 3.4], [6.45, 6.08, 0.01], [3.07, 11.09, 4.87], [10.48, 11.05, 2.08], [8.85, 4.05, 2.16], [10.34, 6.31, 10.64], [9.04, 7.34, 8.71], [5.02, 4.38, 9.54], [4.71, 7.05, 8.09], [6.19, 3.85, 6.38], [6.97, 8.33, 1.62], [3.3, 2.21, 8.66], [10.63, 5.27, 3.9], [1.2, 1.86, 5.5], [7.02, 2.17, 3.86], [7.83, 7.44, 4.0], [0.53, 8.43, 10.03], [3.76, 2.47, 5.95], [0.92, 3.43, 10.49], [7.29, 3.66, 10.52], [4.92, 10.56, 7.62], [1.53, 6.55, 5.4], [1.82, 9.31, 3.1], [8.27, 9.9, 3.28], [11.22, 6.16, 7.99], [5.72, 5.1, 2.96], [2.84, 5.02, 8.06], [5.77, 0.52, 10.68], [1.58, 5.88, 10.19], [4.09, 5.19, 5.8], [4.23, 7.76, 4.73], [8.72, 5.17, 6.17], [2.47, 2.81, 2.49], [10.32, 7.82, 5.66], [7.79, 0.35, 6.19], [5.92, 2.06, 8.21], [10.44, 10.91, 5.34], [3.71, 5.32, 0.39], [2.25, 5.5, 2.68], [9.86, 2.33, 6.16], [0.47, 2.41, 8.0], [9.53, 7.86, 1.93], [8.64, 10.3, 0.05], [2.35, 0.47, 1.36], [4.32, 9.25, 1.86], [9.65, 4.48, 9.02], [8.86, 1.39, 8.68], [6.84, 7.56, 6.7], [5.66, 10.47, 3.97], [0.56, 11.03, 7.99], [3.4, 2.56, 0.17], [2.91, 10.52, 9.73], [4.81, 1.48, 2.18]], "Sc": [[1.07, 4.38, 8.63], [3.6, 6.03, 9.76], [4.89, 2.14, 9.93], [3.88, 9.55, 3.86]], "Si": [[10.35, 4.08, 2.8], [3.34, 1.74, 1.59], [0.18, 2.69, 6.41], [9.93, 6.06, 9.01], [9.53, 0.2, 0.83], [6.45, 4.97, 10.09], [0.6, 7.03, 10.79], [6.37, 7.27, 8.19], [8.21, 8.36, 2.73]], "Zr": [[9.98, 0.42, 7.28], [3.26, 6.99, 6.24], [4.43, 3.67, 7.36], [10.47, 5.86, 5.87], [4.08, 9.17, 8.82], [2.07, 4.37, 0.99]]}}, "density": {"method": "The volume that VASP's r²SCAN+rVV10 gave after the learned potential's quench.", "known_error": "It was 4% from the measured density (root mean square) in 45 oxide glasses and dense films.", "g_per_cm3": 5.24}, "thermal_conductivity": {"method": "Calculated by the harmonic theory of Allen and Feldman, in r²SCAN+rVV10 without spin, by our plane-wave PAW DFT code. That relaxed the cell's atoms again at its volume, to 0.003 eV/Å, and found its force constants by perturbation theory, at 500 eV and Γ. They were interpolated to 4×4×4 wavevectors, with the long-ranged forces of the Born charges. A mode's diffusivity sums its couplings to the others by the heat flux, and we gave that sum's delta function a Gaussian's standard deviation of 1 meV, which is four spacings of the lower half of the modes. The modes have Bose–Einstein statistics, and the structure is frozen at every temperature. Anharmonicity, the long free paths of sound waves, any electrons' heat and a film's interfaces are left out.", "known_error": "It usually reads low, and it failed its check on films. For about 55 bulk oxide glasses at room temperature, it gave a median 0.8 of the measured value, and 0.65 to 1.1 for eight in ten. About a quarter of those were measured as diffusivities, which we multiplied by our own heat capacities. For 19 oxide and nitride films the median was 0.8 too, but that range was 0.5 to 1.6, and it predicted the changes between one laboratory's films no better than assuming none. In–Zn and In–Ga–Zn oxides read 0.45 to 0.75, and no oxide of Hf or Zr could be checked. Other temperatures are nearly unchecked, and the cold values can be much lower still, as Si₃N₄'s was at 100 K.", "at_300_k_w_per_m_k": 0.73, "along_x_y_and_z_at_300_k_w_per_m_k": [0.699, 0.755, 0.735], "by_temperature_w_per_m_k": {"100 K": 0.4, "150 K": 0.533, "200 K": 0.624, "250 K": 0.687, "300 K": 0.73, "400 K": 0.783, "500 K": 0.812, "600 K": 0.829}}, "dielectric_response": {"method": "Perturbation theory in r²SCAN+rVV10 by our DFT code, on a shifted 2×2×2 mesh, with the ions' part from the harmonic modes at Γ. One soft mode can dominate that part in a cell.", "known_error": "These weren't themselves checked against measurements. In 356 oxide cells both constants were a median 2% above those of a method in VASP, whose static constant erred by about 25% against measured oxides. That one was 1.6 to 1.8 times too high for five of nine films with much La or Zr, and only 0.4 to 0.6 of the four highest measured constants, those of Nb₂O₅, SrTa₂O₆, LaLuO₃ and a bismuth borate.", "electronic_dielectric_constant": 3.87, "static_dielectric_constant": 19.2, "mean_born_charges_e": {"La": 4.13, "O": -2.32, "Sc": 3.58, "Si": 3.24, "Zr": 4.73}}, "run_times": ["r²SCAN+rVV10 relaxation, perturbation theory with a field and Allen–Feldman sums in our DFT code (100 atoms): 643 s on 16 vCPUs (AMD EPYC)."]}